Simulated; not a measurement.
{"formula": "Cd5GeBr12", "space_group": "C2/m", "property": "refractive index and optical absorption", "method": {"name": "r²SCAN+rVV10 by independent particles, moved to HSE06's gap, without excitons, local fields, phonons or spin–orbit coupling", "program": "dft", "known_error": "In our tests on 54 crystals with direct gaps over 1.2 eV, it missed the refractive index measured below the gap by 3% on average, while Abbe numbers were about a quarter too high, and absorption near the edge was often only half the measured."}, "notes": ["Local fields would lower the index and the absorption most for light polarised perpendicular to its layers. In our tests on four layered semiconductors, that index less the one within the layers was 0.2 to 0.6 too high, so a large birefringence may be half the real one, and a small one many times too small or of the wrong sign.", "The onsets share the error of HSE06's gap. In our tests on 31 oxides and halides of Zn, Cd, Ga, In, Ge, Sn or Sb, HSE06's gap was nearly always narrower than the measured one, by 0.55 eV on average.", "The remaining notes are on the crystal's structure and ground state.", "The gap of a halide in r²SCAN+rVV10 is typically 25 to 35% too narrow, by our tests."], "structure": {"cell": {"a": 6.901, "b": 11.954, "c": 12.793, "beta": 100.36}, "sites": [["Cd", "2a", 0, 0, 0], ["Cd", "4g", 0, 0.3334, 0], ["Cd", "4h", 0, 0.1666, 0.5], ["Ge", "2d", 0, 0.5, 0.5], ["Br", "4i", 0.205, 0, 0.6258], ["Br", "4i", 0.3748, 0, 0.1245], ["Br", "8j", 0.1253, 0.1666, 0.8757], ["Br", "8j", 0.2104, 0.3315, 0.6258]], "relaxed_in": "r²SCAN+rVV10", "starting_structure": "a calculated one from the Alexandria database"}, "values": {"refractive_index_at_long_wavelengths": 2.08, "electronic_permittivity": 4.32, "refractive_index_at_589_nm": 2.15, "refractive_index_at_589_nm_by_polarisation": {"perpendicular to the ab plane": 2.12, "along b": 2.17, "along a": 2.17}, "birefringence_at_long_wavelengths": 0.043, "birefringence_at_589_nm": 0.048, "abbe_number": 20, "onset_of_direct_absorption_at_1_per_μm_eV": 3.64, "onset_above_band_gap_eV": 0.26, "onset_of_direct_absorption_at_10_per_μm_eV": 4.3, "direct_absorption_at_589_nm_per_μm": 0, "efficiency_of_an_ideal_solar_cell_0.5_μm_thick_by_direct_absorption_percent": 0.7}, "ground_state": {"method": "r²SCAN+rVV10", "program": "dft", "energy_above_hull_meV_per_atom": 5, "magnetic_order": "none"}, "notes_on_the_results": {"notes": ["Every transition is moved up by 0.53 eV, which makes the least direct gap 3.49 eV, as in HSE06. The band gap in HSE06 is 3.38 eV, and without phonons nothing is absorbed between the two. The calculated cell is nearly 3 copies of a smaller one, whose bands it folds together, so the least direct gap here may be an indirect gap of that smaller cell.", "The transition across r²SCAN+rVV10's least direct gap, at Γ in this cell's folded zone, is forbidden or nearly so: its Kane energy 2|p|²/m is under 0.01 eV. The first transition at that point whose mean Kane energy is 1 eV or more lies 0.90 eV higher.", "Some polarisation reaches 1 per μm at 3.59 eV, and at 3.72 eV all of them do, a spread of 0.14 eV. The first polarisation lies perpendicular to the ab plane and the last along a, 89° apart.", "Up to 10 eV, the mean ε₂, smoothed by 0.1 eV, has peaks of 4.2 at 4.9 eV, 8.1 at 6.3 eV, 5.6 at 7.6 eV and 5.1 at 8.5 eV."]}, "run_times": {"this_property": ["HSE06 single point with band energies (18 atoms, 24 k-points, bands at 4 k-points): 44 s on 32 vCPUs (Intel Xeon).", "r²SCAN+rVV10 single point with independent-particle optics (18 atoms, 40 k-points, 20-point k-mesh for the optics, 191 bands, k·p interpolation between the k-points): 30 s on 16 vCPUs (Intel Xeon).", "r²SCAN+rVV10 single point with independent-particle optics (18 atoms, 40 k-points, 1 k-point for the optics, 39 empty bands): 15 s on 16 vCPUs (Intel Xeon).", "Together these used 35 vCPU-minutes."]}}